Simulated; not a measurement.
{"formula": "Y4Pd12In", "space_group": "Im-3m", "property": "electric field gradients and quadrupole couplings", "method": {"name": "r²SCAN", "program": "our DFT code", "known_error": "In our tests on 74 crystals, 83 quadrupole couplings of various elements lay typically 10% from the measured ones, and within 25% four times in five, though small ones can be far off."}, "notes": ["The gradients are for atoms at rest. Vzz is the tensor's principal value of largest size. A coupling is the size of eQVzz/h, for the isotope's tabulated quadrupole moment Q (Stone, IAEA, INDC(NDS)-0833, 2021). A site's number counts its element's sites in the structure's order.", "Spin–orbit coupling is left out, which can move the gradients at and beside In. In our tests it moved some heavy elements' by next to nothing, and Bi's in Bi₂Se₃ by over half."], "caution": "Some of these results are doubtful; see the notes after them.", "structure": {"cell": {"a": 8.494}, "sites": [["Y", "8c", 0.25, 0.25, 0.25], ["Pd", "12d", 0.25, 0, 0.5], ["Pd", "12e", 0.3008, 0, 0], ["In", "2a", 0, 0, 0]], "relaxed_in": "r²SCAN", "starting_structure": "a calculated one from the Alexandria database"}, "values": {"sites": {"Y": {"Vzz_1e21_V_per_m2": 0.45, "asymmetry": 0.0}, "Pd1": {"Vzz_1e21_V_per_m2": -8.69, "asymmetry": 0.0, "Vzz_axis": "along ⟨100⟩", "isotope": "105Pd", "quadrupole_coupling_size_MHz": 139, "highest_NQR_line_MHz": 41.6}, "Pd2": {"Vzz_1e21_V_per_m2": -3.9, "asymmetry": 0.0, "Vzz_axis": "along ⟨100⟩ (towards a neighbouring In)", "isotope": "105Pd", "quadrupole_coupling_size_MHz": 62.2, "highest_NQR_line_MHz": 18.7}, "In": {"Vzz_1e21_V_per_m2": 0.0}}}, "ground_state": {"method": "r²SCAN", "program": "our DFT code", "energy_above_hull_meV_per_atom": 23, "magnetic_order": "none"}, "notes_on_the_results": {"notes": ["By Löwdin's projections, Pd1's d orbitals hold 9.37 electrons, and dxy + dx²−y² − (dxz + dyz)/2 − dz² is +0.03, with z along the axis of Vzz; Pd2's d orbitals hold 9.39 electrons, and dxy + dx²−y² − (dxz + dyz)/2 − dz² is +0.03, with z along the axis of Vzz. These counts move charge from anions to cations, so they compare only between sites with like neighbours, and to about 0.03 electron. A positive imbalance makes Vzz more positive, but uneven p orbitals, which aren't counted, often outweigh it.", "The gradient at Pd1 and Pd2 is what is left of large parts that cancel. In our repeats of gradients over 0.3 × 10²¹ V/m² that passed our other checks, our DFT code's and VASP's sizes differed by over a quarter at 3 of 36 sites of Pd and 12 of 55 of Pt.", "At Y, a coarser mesh of k-points may change the gradient by up to a quarter, or by 0.04 × 10²¹ V/m² where it is small."]}, "run_times": {"this_property": ["Our DFT code, r²SCAN single point with electric field gradients (17 atoms, 9×9×9 k-mesh): 12 s on 16 vCPUs (Intel Xeon).", "Our DFT code, r²SCAN single point with electric field gradients (17 atoms, 7×7×7 k-mesh): 19 s on 4 vCPUs (Intel Xeon).", "Our DFT code, r²SCAN single point (17 atoms, 7×7×7 k-mesh): 28 s on 4 vCPUs (Intel Xeon).", "Together these used 6.3 vCPU-minutes."]}}